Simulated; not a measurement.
{"formula": "FeRuSi2", "space_group": "P4/mmm", "property": "altermagnetism and spin splitting", "method": {"name": "r²SCAN", "program": "dft", "known_error": "Its classing of a given order agreed with a second analysis for all 137 antiferromagnets in our tests, so it is as sure as the calculated order and structure."}, "notes": ["In the calculated order, spins are opposed in half of the Fe–Fe pairs at 2.84 Å and in all at 4.02 Å. The real crystal's pattern can be another.", "The remaining notes are on the crystal's structure and ground state.", "r²SCAN puts the magnetic metals Cr, Fe and Co too low in energy beside many of their compounds, so one that has been made can seem unstable, most of all where that element is among its competing phases.", "r²SCAN can give a metal moments that are too large, or that the real one lacks, and can choose the wrong order."], "caution": "The crystal's structure or ground state is in some doubt; see the notes after the results.", "structure": {"cell": {"a": 2.839, "c": 5.633}, "sites": [["Fe", "1a", 0, 0, 0], ["Ru", "1b", 0, 0, 0.5], ["Si", "2h", 0.5, 0.5, 0.2353]], "relaxed_in": "r²SCAN", "starting_structure": "a calculated one from the Alexandria database"}, "values": {"is_altermagnet": false, "largest_spin_moment_within_a_sphere_μB": 0.55}, "ground_state": {"method": "r²SCAN", "program": "dft", "energy_above_hull_meV_per_atom": 60, "magnetic_order": "antiferromagnetic"}, "notes_on_the_results": {"notes": ["It isn't an altermagnet, since a translation takes one spin's atoms to the other's, which makes the two spins' bands the same at every k-point. None of the orders that were searched is one.", "The remaining notes are on the crystal's structure and ground state.", "In its magnetic order, a distortion strains the crystal by up to 0.5%, which is averaged out in the structure that is given."]}}